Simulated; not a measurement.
{"formula": "Y2SiAs", "space_group": "Cmcm", "property": "plasma frequency and Fermi velocity", "method": {"name": "r²SCAN", "program": "The DFT code and BoltzTraP2 26.3.1", "known_error": "In our tests on 28 metals, its plasma frequencies missed the measured ones by 13% in the median and were mostly too high, most of all in the magnets Fe and FeSn, at 1.7 and 2.6 times the measured."}, "notes": ["BoltzTraP2 interpolated the bands from 212 irreducible k-points. The sums over the Fermi surface are at 300 K, without spin–orbit coupling. The plasma frequency is Drude's, unscreened. All electrons are taken to have one mean free path λ, which isn't calculated. Correlations that make electrons heavier are left out."], "structure": {"cell": {"a": 4.216, "b": 22.466, "c": 3.956}, "sites": [["Y", "4c", 0, 0.0641, 0.25], ["Y", "4c", 0, 0.3153, 0.25], ["Si", "4c", 0, 0.4634, 0.25], ["As", "4c", 0, 0.1877, 0.25]], "relaxed_in": "r²SCAN", "starting_structure": "a calculated one from the Alexandria database"}, "values": {"plasma_frequency_eV": 2.59, "rms_fermi_velocity_1e5_m_per_s": 4.61, "resistivity_times_mean_free_path_1e-16_ohm_m2": 35.0, "lowest_plasma_frequency_eV": 2.18, "highest_plasma_frequency_eV": 3.24, "resistivity_times_mean_free_path_along_best_axis_1e-16_ohm_m2": 20.7, "resistivity_times_mean_free_path_along_worst_axis_1e-16_ohm_m2": 55.6}, "ground_state": {"method": "r²SCAN", "program": "dft", "energy_above_hull_meV_per_atom": 38, "magnetic_order": "none"}, "notes_on_the_results": {"notes": ["The plasma frequency is 3.24 eV along c, 2.20 along a and 2.18 along b, with a root mean square of 2.59. On their own k-mesh, these sums have 0.28 states per eV and atom at the Fermi level.", "The resistivity times λ is 20.7 × 10⁻¹⁶ Ω m² along c, 51.5 along b and 55.6 along a, with a harmonic mean of 35.0."]}, "run_times": {"this_property": ["r²SCAN single point with band energies (8 atoms, 240 k-points, bands at 96 k-points): 19 s on 4 vCPUs (AMD EPYC).", "r²SCAN single point with band energies, 2 runs (8 atoms, 240 k-points): 10 s (bands at 212 k-points) and 11 s (bands at 320 k-points) on 16 vCPUs (AMD EPYC).", "BoltzTraP2, band interpolation and Boltzmann transport, 2 runs (8 atoms, 4 bands): 2 s (96 irreducible k-points) and 2 s (212 irreducible k-points) on 4 vCPUs (Intel Xeon).", "Together these used 7.1 vCPU-minutes."]}}